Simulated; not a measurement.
{"material": "amorphous Si₈₁Zr₁₉ oxynitride with 65% N", "nominal_atomic_percent": {"N": 39.1, "O": 21.05, "Si": 32.28, "Zr": 7.57}, "how_its_cells_were_made": "The learned potential PET-MAD-S 1.6 cooled 6 melts of about 101 atoms (starting temperature 3700 to 4100 K) at 81 to 89 K/ps, with its pressure corrected to DFT's, to 45% of their starting temperature, and then to 300 K in a few ps. VASP, in r²SCAN+rVV10 without spin, then relaxed each glass's atoms and volume at 0 K. Springs kept the hot anions from pairing. So fast a quench leaves more disorder than a real glass has, and the composition may really crystallise or unmix.", "cell": "Number 5 of 6. One cell's values scatter about the glass's.", "atoms_in_the_cell": {"N": 40, "O": 22, "Si": 33, "Zr": 8}, "structure": {"method": "A learned potential's quench, last relaxed in r²SCAN+rVV10 by our DFT code.", "cubic_cell_side_angstrom": 10.649, "positions_angstrom": {"N": [[6.63, 1.83, 6.24], [9.5, 4.68, 8.19], [5.6, 0.15, 8.46], [8.58, 2.4, 0.78], [0.47, 6.22, 10.13], [9.89, 6.69, 2.74], [2.92, 10.22, 7.49], [2.71, 8.75, 4.86], [5.05, 10.18, 5.28], [5.87, 5.92, 9.51], [1.82, 4.58, 8.1], [7.15, 7.98, 7.94], [0.87, 2.74, 1.56], [3.85, 5.82, 6.69], [7.17, 10.15, 1.68], [1.72, 7.87, 7.28], [7.38, 1.6, 3.67], [9.26, 7.53, 9.46], [8.06, 4.54, 3.0], [8.68, 3.53, 5.54], [0.15, 10.48, 8.03], [7.76, 7.47, 1.99], [9.18, 0.71, 5.76], [3.8, 9.71, 10.24], [2.59, 4.59, 0.16], [4.57, 8.23, 8.03], [8.67, 5.2, 0.34], [5.71, 1.59, 1.35], [8.29, 10.18, 9.56], [1.4, 8.92, 9.8], [9.45, 9.67, 3.33], [2.98, 1.82, 0.04], [0.47, 3.14, 9.81], [0.19, 4.52, 3.78], [6.44, 8.49, 10.33], [3.06, 6.76, 9.42], [10.55, 0.64, 0.2], [6.67, 4.36, 7.19], [3.94, 3.08, 6.31], [7.97, 8.96, 5.66]], "O": [[9.97, 2.33, 3.53], [2.39, 8.74, 1.46], [6.88, 3.36, 9.61], [6.12, 6.97, 5.69], [4.16, 3.52, 1.92], [9.22, 1.62, 8.42], [4.11, 7.13, 0.99], [4.75, 2.06, 4.04], [5.25, 8.8, 2.48], [10.22, 8.63, 1.02], [0.76, 6.75, 5.02], [3.49, 0.62, 2.24], [5.68, 4.36, 4.89], [0.41, 2.54, 6.98], [6.33, 4.38, 1.16], [1.98, 6.41, 2.76], [0.12, 9.2, 5.63], [2.22, 2.92, 3.99], [2.66, 0.81, 5.2], [4.43, 6.26, 3.88], [4.44, 3.95, 8.69], [8.5, 6.2, 6.23]], "Si": [[10.16, 1.17, 7.12], [1.89, 3.1, 0.19], [10.25, 2.33, 0.41], [8.36, 4.67, 6.82], [4.21, 9.86, 8.57], [1.9, 5.53, 9.6], [9.74, 0.31, 9.35], [0.61, 6.12, 3.53], [5.83, 7.5, 8.96], [7.68, 3.8, 0.33], [9.33, 8.26, 2.36], [9.52, 5.8, 9.6], [4.99, 5.9, 5.33], [3.08, 8.15, 10.64], [8.02, 1.93, 5.29], [6.57, 8.55, 1.45], [3.39, 10.1, 5.74], [3.35, 2.23, 4.9], [0.82, 3.07, 3.2], [4.05, 1.95, 1.35], [7.51, 7.5, 6.33], [1.49, 9.41, 8.1], [9.28, 3.9, 3.98], [5.72, 3.24, 6.2], [0.08, 7.9, 10.3], [8.53, 5.89, 2.01], [3.38, 4.29, 7.41], [7.96, 8.57, 9.33], [1.32, 8.1, 5.64], [9.34, 9.72, 5.06], [0.33, 3.68, 8.19], [3.26, 7.16, 7.72], [6.02, 4.45, 8.73]], "Zr": [[6.42, 0.32, 10.35], [5.52, 0.18, 3.14], [3.39, 7.78, 3.09], [8.69, 0.73, 2.3], [4.46, 5.26, 0.44], [6.53, 10.4, 6.64], [6.12, 3.34, 2.93], [2.04, 10.64, 0.63]]}}, "density": {"method": "The volume that VASP's r²SCAN+rVV10 gave after the learned potential's quench.", "known_error": "It was 4% from the measured density (root mean square) in 45 oxide glasses and dense films.", "g_per_cm3": 3.53}, "thermal_conductivity": {"method": "Calculated by the harmonic theory of Allen and Feldman, in r²SCAN+rVV10 without spin, by our plane-wave PAW DFT code. That relaxed the cell's atoms again at its volume, to 0.003 eV/Å, and found its force constants by perturbation theory, at 500 eV and Γ. They were interpolated to 4×4×4 wavevectors, with the long-ranged forces of the Born charges. A mode's diffusivity sums its couplings to the others by the heat flux, and we gave that sum's delta function a Gaussian's standard deviation of 1.6 meV, which is four spacings of the lower half of the modes. The modes have Bose–Einstein statistics, and the structure is frozen at every temperature. Anharmonicity, the long free paths of sound waves, any electrons' heat and a film's interfaces are left out.", "known_error": "It usually reads low, and it failed its check on films. For about 55 bulk oxide glasses at room temperature, it gave a median 0.8 of the measured value, and 0.65 to 1.1 for eight in ten. About a quarter of those were measured as diffusivities, which we multiplied by our own heat capacities. For 19 oxide and nitride films the median was 0.8 too, but that range was 0.5 to 1.6, and it predicted the changes between one laboratory's films no better than assuming none. In–Zn and In–Ga–Zn oxides read 0.45 to 0.75, and no oxide of Hf or Zr could be checked. Other temperatures are nearly unchecked, and the cold values can be much lower still, as Si₃N₄'s was at 100 K.", "at_300_k_w_per_m_k": 1.07, "along_x_y_and_z_at_300_k_w_per_m_k": [1.12, 1.04, 1.05], "by_temperature_w_per_m_k": {"100 K": 0.428, "150 K": 0.658, "200 K": 0.835, "250 K": 0.968, "300 K": 1.07, "400 K": 1.21, "500 K": 1.29, "600 K": 1.34}}, "dielectric_response": {"method": "Perturbation theory in r²SCAN+rVV10 by our DFT code, on a shifted 2×2×2 mesh, with the ions' part from the harmonic modes at Γ. One soft mode can dominate that part in a cell.", "known_error": "These weren't themselves checked against measurements. In 356 oxide cells both constants were a median 2% above those of a method in VASP, whose static constant erred by about 25% against measured oxides. That one was 1.6 to 1.8 times too high for five of nine films with much La or Zr, and only 0.4 to 0.6 of the four highest measured constants, those of Nb₂O₅, SrTa₂O₆, LaLuO₃ and a bismuth borate.", "electronic_dielectric_constant": 4.16, "static_dielectric_constant": 10.8, "mean_born_charges_e": {"N": -2.52, "O": -2.12, "Si": 3.32, "Zr": 4.7}}, "run_times": ["r²SCAN+rVV10 relaxation, perturbation theory with a field and Allen–Feldman sums in our DFT code (103 atoms): 400 s on 16 vCPUs (AMD EPYC)."]}